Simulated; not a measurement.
{"formula": "ZrVNi", "space_group": "Imma", "property": "magnetic ground state among collinear orders", "method": {"name": "r²SCAN", "program": "dft", "known_error": "On metals of V to Ni other than oxides and halides in our tests, it told rightly whether a magnet has a net moment or is an antiferromagnet in 82 of 96, made strong magnets' net moments 14% too large on average, and gave moments to 13 of 22 that have no magnetic order. Its competing phases and elements may have used any of our builds. Put on one zero, their energies agreed within 0.13 meV per atom in nine of ten, but about one magnetic run in fifty ended in another state."}, "notes": ["The moments are spins alone, and a site's is that within a sphere whose radius is about 0.4 of its atom's shortest bond.", "The polarisation is averaged over about 0.1 eV.", "Moments that are too large can reverse the polarisation's sign, as they do in iron.", "In our tests r²SCAN made most magnetic metals' net moments too large, a few by over half. A weak moment can be several times too large, and even a large one may not be real."], "caution": "Some of these results are doubtful; see the notes after them.", "values": {"magnetic_order": "ferrimagnetic", "kind_of_order_is_decided_in_this_method": false, "net_moment_μB_per_formula_unit": 0.48, "magnetisation_T": 0.12, "site_moments_μB": {"V": [0.99, -0.63], "Ni": 0.24}, "spin_polarisation_at_fermi_level_percent": 16, "list_of_orders": [{"order": "parallel spins (0.4 μB on V and 0.3 μB on Ni)", "energy_meV_per_magnetic_atom": 0}, {"order": "spins opposed in all of the V–V pairs at 2.40 Å and none at 4.50 Å (0.1 μB on Ni)", "energy_meV_per_magnetic_atom": 6.3}, {"order": "spins opposed in all of the V–V pairs at 2.40 Å and none at 4.50 Å (no moment on Ni)", "energy_meV_per_magnetic_atom": 6.6}]}, "structure": {"cell": {"a": 4.852, "b": 5.155, "c": 7.328}, "sites": [["Zr", "4e", 0, 0.25, 0.6209], ["V", "4c", 0.25, 0.25, 0.25], ["Ni", "4a", 0, 0, 0]], "relaxed_in": "r²SCAN", "starting_structure": "a calculated one from the Alexandria database"}, "ground_state": {"method": "r²SCAN", "program": "dft", "energy_above_hull_meV_per_atom": 99}, "notes_on_the_results": {"notes": ["By their coarse meshes of k-points, the list's energies can be several meV off.", "Another structure of this formula, one from the Materials Project in space group Amm2, lies 22 meV per atom below the crystal.", "The magnetic order is undecided, since the lowest states are too close to rank with confidence. One of them has a net moment of 0.9 μB per formula unit, and the values are for another. Spins are opposed in all of the V–V pairs at 2.43 Å.", "This is the lowest state found from 14 collinear starts. The list's distances and energies, per V, are from rougher runs with fewer k-points, on the structure relaxed from parallel spins. The order that ends lowest has all of V–V at 2.40 Å, half of Ni–V at 2.55 Å, none of Ni–Ni at 4.39 Å and none of V–V at 4.50 Å opposed. With the two compared states relaxed and with the full k-points, this state lies 3.1 meV per V below parallel spins. The list leaves out further states, from +12.5 up.", "In its magnetic order, a distortion shifts atoms by up to 0.02 Å, which is averaged out in the structure that is given."]}}